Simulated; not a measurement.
{"formula": "Sr2PdIn", "space_group": "R3m", "property": "one free layer's structure and bands, and the energy to peel it off the crystal", "method": {"name": "r²SCAN+rVV10", "program": "dft", "known_error": "Layers with moments or a Hubbard U are all but untested against measurement, and in our tests of r²SCAN+rVV10 on others its exfoliation energies lay within the wide scatter of measurements for three crystals and 35% under the one measurement for a fourth, and of gapless layers only graphene has been compared, whose work function it put 0.3 eV too low."}, "notes": ["The layer's values leave out spin–orbit coupling.", "r²SCAN can give a metal moments that the real one lacks, so the layer's may be false, and so may the bands that it has with them.", "The layer was relaxed with about 14 Å of vacuum between its images, keeping its symmetry, and wasn't tested for distortions or unstable vibrations. Its cell is converged to about 0.3% by its stress, with any steps made between relaxations in fixed cells.", "The space group and the ground state are the bulk crystal's, as are the sizes of the errors in the later notes, though their warnings about the method hold for the layer too."], "caution": "Some of these results are doubtful; see the notes after them.", "values": {"exfoliation_energy_meV_per_Å2": 34.6, "exfoliation_energy_meV_per_atom": 162, "layer_band_gap_eV": 0.0, "layer_states_at_fermi_level_per_eV_per_atom": 0.79, "layer_work_function_eV": 2.74, "layer_magnetic_order": "ferromagnetic", "layer_net_moment_μB_per_formula_unit": 0.27, "layer_thickness_between_outermost_nuclei_Å": 3.9, "layer_strain_when_freed_percent": 0.8, "layer_spacing_in_the_crystal_Å": 7.8, "shortest_contact_between_layers_Å": 4.59}, "structure": {"free_layer": {"layer_group_in_its_standard_setting": "p-6m2", "cell": {"a": 4.686, "b": 4.686, "gamma": 120.0}, "columns": ["element", "x", "y", "height_Å"], "atoms": [["Sr", 0.0, 0.0, -1.952], ["Sr", 0.0, 0.0, 1.952], ["Pd", 0.3333, 0.6667, 0.0], ["In", 0.6667, 0.3333, 0.0]], "relaxed_in": "r²SCAN+rVV10"}, "bulk_crystal": {"cell": {"a": 4.651, "c": 23.405}, "sites": [["Sr", "3a", 0, 0, 0], ["Sr", "3a", 0, 0, 0.1741], ["Pd", "3a", 0, 0, 0.4197], ["In", "3a", 0, 0, 0.7538]], "relaxed_in": "r²SCAN+rVV10", "starting_structure": "a calculated one from the Alexandria database"}}, "ground_state": {"method": "r²SCAN+rVV10", "program": "dft", "energy_above_hull_meV_per_atom": 114, "magnetic_order": "none"}, "notes_on_the_results": {"notes": ["Those differ slightly, which adds to the error of any difference between the runs, and can by itself fail a check.", "Unlike the crystal, the free layer has moments, from a start with parallel spins, which alone was tried.", "The shortest contact between the crystal's layers is Sr–Sr, which may be partly a chemical bond, unlike those in the van der Waals crystals of our tests."]}, "run_times": {"this_property": ["r²SCAN+rVV10 single point (4 atoms, 1,296 k-points): 31 s on 4 vCPUs (AMD EPYC).", "r²SCAN+rVV10 single point (4 atoms, 1,296 k-points): 27 s on 16 vCPUs (AMD EPYC).", "r²SCAN+rVV10 single point, 4 runs (4 atoms, 144 k-points, cell with vacuum): from 14 s to 45 s (spin-polarised) on 4 vCPUs (AMD EPYC), summing to 2.2 min.", "r²SCAN+rVV10 relaxation in a fixed cell, 3 runs (4 atoms, 144 k-points, spin-polarised, cell with vacuum): from 45 s (3 steps) to 58 s (4 steps) on 16 vCPUs (AMD EPYC), summing to 2.5 min.", "r²SCAN+rVV10 single point with band energies (4 atoms, 144 k-points, bands at 78 k-points, spin-polarised, cell with vacuum): 32 s on 16 vCPUs (AMD EPYC).", "Together these used 67 vCPU-minutes."]}}